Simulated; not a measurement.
{"formula": "ScCuAg", "space_group": "P4/mmm", "property": "electric field gradients and quadrupole couplings", "method": {"name": "r²SCAN", "program": "dft", "known_error": "In our tests on 74 crystals, 83 quadrupole couplings of various elements lay typically 10% from the measured ones, and within 25% four times in five, though small ones can be far off."}, "notes": ["The gradients are for atoms at rest. Vzz is the tensor's principal value of largest size. A coupling is the size of eQVzz/h, for the isotope's tabulated quadrupole moment Q (Stone, IAEA, INDC(NDS)-0833, 2021). A site's number counts its element's sites in the structure's order."], "caution": "Some of these results are doubtful; see the notes after them.", "values": {"sites": {"Sc1": {"Vzz_1e21_V_per_m2": 0.82, "asymmetry": 0.0, "isotope": "45Sc", "quadrupole_coupling_size_MHz": 4.37, "highest_NQR_line_MHz": 0.937}, "Sc2": {"Vzz_1e21_V_per_m2": 0.83, "asymmetry": 0.0, "isotope": "45Sc", "quadrupole_coupling_size_MHz": 4.4, "highest_NQR_line_MHz": 0.943}, "Cu": {"Vzz_1e21_V_per_m2": -2.88, "asymmetry": 0.0, "Vzz_axis": "along c (along its bonds to Cu and Sc)", "isotope": "63Cu", "quadrupole_coupling_size_MHz": 15.3, "highest_NQR_line_MHz": 7.65}, "Ag": {"Vzz_1e21_V_per_m2": -1.92, "asymmetry": 0.0}}}, "structure": {"cell": {"a": 3.406, "c": 8.655}, "sites": [["Sc", "1a", 0, 0, 0], ["Sc", "1d", 0.5, 0.5, 0.5], ["Cu", "2g", 0, 0, 0.3412], ["Ag", "2h", 0.5, 0.5, 0.1784]], "relaxed_in": "r²SCAN", "starting_structure": "a calculated one from the Open Quantum Materials Database"}, "ground_state": {"method": "r²SCAN", "program": "dft", "energy_above_hull_meV_per_atom": 29, "magnetic_order": "none"}, "notes_on_the_results": {"notes": ["By Löwdin's projections, Cu's d orbitals hold 9.74 electrons, and dxy + dx²−y² − (dxz + dyz)/2 − dz² is +0.01, with z along the axis of Vzz. These counts move charge from anions to cations, so they compare only between sites with like neighbours, and to about 0.03 electron. A positive imbalance makes Vzz more positive, but uneven p orbitals, which aren't counted, often outweigh it.", "At Sc1, Sc2 and Ag, a coarser mesh of k-points may change the gradient by up to a quarter, or by 0.04 × 10²¹ V/m² where it is small."]}, "run_times": {"this_property": ["r²SCAN single point with electric field gradients (6 atoms, 3,888 k-points): 13 s on 16 vCPUs (Intel Xeon).", "r²SCAN single point with electric field gradients (6 atoms, 1,960 k-points): 27 s on 4 vCPUs (Intel Xeon).", "r²SCAN single point (6 atoms, 800 k-points): 24 s on 4 vCPUs (Intel Xeon).", "Together these used 6.9 vCPU-minutes."]}}